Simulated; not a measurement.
{"series": "Crystals in Imma with 2 Lu and 4 X in the primitive cell: Hall coefficients", "what_changes": "the element X, and at times its site or the structure's type", "about": "These values are gathered from the members' own records, and the series may have further members that aren't given here. A pair of members is compared in the methods that have both. The methods disagree on it if two put it in opposite orders, each by more than any stated margin, and it's otherwise too close to tell if one is within that margin. Signs are counted likewise. A percentage is null where the mean size is within the margin. Agreement between methods doesn't show that they're right.", "quantities": [{"quantity": "the mean weak-field Hall coefficient at 295 K, for equal mean free paths, in 1e-10 m³/C", "methods_and_checks": ["Plane-wave PAW DFT, on perfect crystals at zero pressure, some of which may really be disordered, or stable only at another pressure or temperature. The main method is r²SCAN. Every method takes the main one's 0 K lattice. The transport is semiclassical, and the scattering isn't calculated: all states are assumed to have equal paths. The mean is a third of the Hall tensor's trace, and is negative for electrons. Our Hall coefficients missed their lab check, which was fixed beforehand for equal paths. In 15 nonmagnetic compounds at room temperature, two of them silicides and none an aluminide, the main method's differed from the measured ones by a median 59%, with one sign wrong, and 5 of 14 elements' signs were wrong too. For equal times the compounds' differed by 57%, with no sign wrong. With the phonons' own scattering they differed by 39%, with no sign wrong, in the 14 that gave a value. Most of the measurements are of films or were read off figures, and three doubtful ones were left out. Other studies of three of our worst misses, which we looked for only afterwards, differ from those used by up to tenfold and lie nearer to ours, so these figures may overstate our errors up to twofold."], "members": [{"member": "LuCu2 (Imma)", "note": "In HSE06 the program warned of a possible lower state, with a gap or unpaired spins, though true metals can get that warning too. None was searched for. In r²SCAN its bands' parts of the mean Hall coefficient for equal paths nearly cancel, so unequal scattering could change even its sign.", "r²SCAN": 0.47, "PBEsol": 0.371, "LAK": 0.444, "HSE06": 0.451, "r²SCAN with spin–orbit coupling": 0.385}, {"member": "LuZn2 (Imma)", "note": "In HSE06 the program warned of a possible lower state, with a gap or unpaired spins, though true metals can get that warning too. None was searched for. In r²SCAN its bands' parts of the mean Hall coefficient for equal paths nearly cancel, so unequal scattering could change even its sign.", "r²SCAN": 0.99, "PBEsol": 0.643, "LAK": 1.17, "HSE06": 1.26, "r²SCAN with spin–orbit coupling": 1.04}], "agreement": {"margin": 0.05, "all methods": {"on_each_member's_sign": {"agree": 2, "disagree": 0}, "on_each_pair's_order": {"agree": 1, "disagree": 0}}, "PBEsol against r²SCAN": {"on_each_member's_sign": {"agree": 2, "disagree": 0}, "on_each_pair's_order": {"agree": 1, "disagree": 0}, "mean_difference": -0.223, "mean_absolute_difference_as_percent_of_the_mean_size": 30.5, "mean_absolute_difference_in_changes_between_members_as_percent_of_their_mean_size": 47.7}, "LAK against r²SCAN": {"on_each_member's_sign": {"agree": 2, "disagree": 0}, "on_each_pair's_order": {"agree": 1, "disagree": 0}, "mean_difference": 0.077, "mean_absolute_difference_as_percent_of_the_mean_size": 14.1, "mean_absolute_difference_in_changes_between_members_as_percent_of_their_mean_size": 39.6}, "HSE06 against r²SCAN": {"on_each_member's_sign": {"agree": 2, "disagree": 0}, "on_each_pair's_order": {"agree": 1, "disagree": 0}, "mean_difference": 0.126, "mean_absolute_difference_as_percent_of_the_mean_size": 19.8, "mean_absolute_difference_in_changes_between_members_as_percent_of_their_mean_size": 55.6}, "r²SCAN with spin–orbit coupling against r²SCAN": {"on_each_member's_sign": {"agree": 2, "disagree": 0}, "on_each_pair's_order": {"agree": 1, "disagree": 0}, "mean_difference": -0.0175, "mean_absolute_difference_as_percent_of_the_mean_size": 9.2, "mean_absolute_difference_in_changes_between_members_as_percent_of_their_mean_size": 26.0}}}, {"quantity": "the mean weak-field Hall coefficient at 295 K, for equal relaxation times, in 1e-10 m³/C", "methods_and_checks": ["Plane-wave PAW DFT, on perfect crystals at zero pressure, some of which may really be disordered, or stable only at another pressure or temperature. The main method is r²SCAN. Every method takes the main one's 0 K lattice. The transport is semiclassical, and the scattering isn't calculated: all states are assumed to have equal times. The mean is a third of the Hall tensor's trace, and is negative for electrons. Our Hall coefficients missed their lab check, which was fixed beforehand for equal paths. In 15 nonmagnetic compounds at room temperature, two of them silicides and none an aluminide, the main method's differed from the measured ones by a median 59%, with one sign wrong, and 5 of 14 elements' signs were wrong too. For equal times the compounds' differed by 57%, with no sign wrong. With the phonons' own scattering they differed by 39%, with no sign wrong, in the 14 that gave a value. Most of the measurements are of films or were read off figures, and three doubtful ones were left out. Other studies of three of our worst misses, which we looked for only afterwards, differ from those used by up to tenfold and lie nearer to ours, so these figures may overstate our errors up to twofold."], "members": [{"member": "LuCu2 (Imma)", "note": "In HSE06 the program warned of a possible lower state, with a gap or unpaired spins, though true metals can get that warning too. None was searched for. In r²SCAN its bands' parts of the mean Hall coefficient for equal paths nearly cancel, so unequal scattering could change even its sign.", "r²SCAN": 0.478, "PBEsol": 0.764, "LAK": 0.314, "HSE06": 0.475, "r²SCAN with spin–orbit coupling": 0.413}, {"member": "LuZn2 (Imma)", "note": "In HSE06 the program warned of a possible lower state, with a gap or unpaired spins, though true metals can get that warning too. None was searched for. In r²SCAN its bands' parts of the mean Hall coefficient for equal paths nearly cancel, so unequal scattering could change even its sign.", "r²SCAN": 2.05, "PBEsol": 1.6, "LAK": 2.14, "HSE06": 2.25, "r²SCAN with spin–orbit coupling": 2.08}], "agreement": {"margin": 0.05, "all methods": {"on_each_member's_sign": {"agree": 2, "disagree": 0}, "on_each_pair's_order": {"agree": 1, "disagree": 0}}, "PBEsol against r²SCAN": {"on_each_member's_sign": {"agree": 2, "disagree": 0}, "on_each_pair's_order": {"agree": 1, "disagree": 0}, "mean_difference": -0.082, "mean_absolute_difference_as_percent_of_the_mean_size": 29.1, "mean_absolute_difference_in_changes_between_members_as_percent_of_their_mean_size": 46.8}, "LAK against r²SCAN": {"on_each_member's_sign": {"agree": 2, "disagree": 0}, "on_each_pair's_order": {"agree": 1, "disagree": 0}, "mean_difference": -0.037, "mean_absolute_difference_as_percent_of_the_mean_size": 10.0, "mean_absolute_difference_in_changes_between_members_as_percent_of_their_mean_size": 16.2}, "HSE06 against r²SCAN": {"on_each_member's_sign": {"agree": 2, "disagree": 0}, "on_each_pair's_order": {"agree": 1, "disagree": 0}, "mean_difference": 0.0985, "mean_absolute_difference_as_percent_of_the_mean_size": 8.0, "mean_absolute_difference_in_changes_between_members_as_percent_of_their_mean_size": 12.9}, "r²SCAN with spin–orbit coupling against r²SCAN": {"on_each_member's_sign": {"agree": 2, "disagree": 0}, "on_each_pair's_order": {"agree": 1, "disagree": 0}, "mean_difference": -0.0175, "mean_absolute_difference_as_percent_of_the_mean_size": 3.8, "mean_absolute_difference_in_changes_between_members_as_percent_of_their_mean_size": 6.0}}}, {"quantity": "the transverse magnetoresistance at 295 K, in 10 T and for a path of 10 nm, in %", "methods_and_checks": ["Plane-wave PAW DFT, on perfect crystals at zero pressure, some of which may really be disordered, or stable only at another pressure or temperature. The main method is r²SCAN. Every method takes the main one's 0 K lattice. The transport is semiclassical, and the scattering isn't calculated: all states are assumed to have equal paths. It's a mean over three axes at right angles, and has no lab check."], "members": [{"member": "LuCu2 (Imma)", "note": "In HSE06 the program warned of a possible lower state, with a gap or unpaired spins, though true metals can get that warning too. None was searched for.", "r²SCAN": 3.1, "PBEsol": 3.0, "LAK": 3.0, "HSE06": 3.0, "r²SCAN with spin–orbit coupling": 2.7}, {"member": "LuZn2 (Imma)", "note": "In HSE06 the program warned of a possible lower state, with a gap or unpaired spins, though true metals can get that warning too. None was searched for.", "r²SCAN": 1.1, "PBEsol": 1.4, "LAK": 0.96, "HSE06": 1.0, "r²SCAN with spin–orbit coupling": 1.1}], "agreement": {"margin": 0.01, "all methods": {"on_each_member's_sign": {"agree": 2, "disagree": 0}, "on_each_pair's_order": {"agree": 1, "disagree": 0}}, "PBEsol against r²SCAN": {"on_each_member's_sign": {"agree": 2, "disagree": 0}, "on_each_pair's_order": {"agree": 1, "disagree": 0}, "mean_difference": 0.1, "mean_absolute_difference_as_percent_of_the_mean_size": 9.5, "mean_absolute_difference_in_changes_between_members_as_percent_of_their_mean_size": 20.0}, "LAK against r²SCAN": {"on_each_member's_sign": {"agree": 2, "disagree": 0}, "on_each_pair's_order": {"agree": 1, "disagree": 0}, "mean_difference": -0.12, "mean_absolute_difference_as_percent_of_the_mean_size": 5.7, "mean_absolute_difference_in_changes_between_members_as_percent_of_their_mean_size": 2.0}, "HSE06 against r²SCAN": {"on_each_member's_sign": {"agree": 2, "disagree": 0}, "on_each_pair's_order": {"agree": 1, "disagree": 0}, "mean_difference": -0.1, "mean_absolute_difference_as_percent_of_the_mean_size": 4.8, "mean_absolute_difference_in_changes_between_members_as_percent_of_their_mean_size": 0.0}, "r²SCAN with spin–orbit coupling against r²SCAN": {"on_each_member's_sign": {"agree": 2, "disagree": 0}, "on_each_pair's_order": {"agree": 1, "disagree": 0}, "mean_difference": -0.2, "mean_absolute_difference_as_percent_of_the_mean_size": 9.5, "mean_absolute_difference_in_changes_between_members_as_percent_of_their_mean_size": 20.0}}}]}